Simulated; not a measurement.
{"formula": "RbAgB2Br8", "space_group": "R-3", "property": "relaxed structure and formation energy", "method": {"name": "r²SCAN+rVV10", "program": "dft"}, "notes": ["The hull is built from a list of measured and predicted phases of these elements, in the same method. Most of those were relaxed by a learned potential and then loosely by DFT, which in a few left the potential's cell as it was.", "In our tests the cohesive energies of 22 transition metals missed by 0.4 eV per atom on average, and a compound carries its elements' errors in proportion.", "A label such as Br1 counts that element's sites, in the structure's order.", "Our list of phases has no other structure of this formula, so none was compared.", "r²SCAN+rVV10 puts Cu's and Ag's filled d levels too high, so such a compound's gap is typically 1 to 2 eV too narrow, and can close."], "values": {"formation_energy_eV_per_atom": -0.79, "energy_above_hull_meV_per_atom": 7, "cohesive_energy_eV_per_atom": 3.16, "band_gap_eV": 3.87, "gap_is_direct": false, "least_direct_gap_eV": 4.08, "density_g_per_cm3": 4.36, "volume_Å3_per_atom": 27.11, "magnetic_order": "none", "dimensions_of_bonding": 3, "is_polar": false, "nearest_neighbours_Å": {"B–Br": 2.01, "Ag–Br": 2.87, "Rb–Br": 3.63}, "neighbours": {"Rb": "12 Br (6 at 3.63 and 6 at 3.69 Å) [RbBr₁₂ cuboctahedron]", "Ag": "6 Br at 2.87 Å [AgBr₆ octahedron]", "B": "4 Br (1 at 2.01 and 3 at 2.03 Å)", "Br1": "1 B at 2.01 Å and 3 Rb at 3.69 Å", "Br2": "1 B at 2.03 Å, 1 Ag at 2.87 Å (B–Br–Ag 125°) and 1 Rb at 3.63 Å"}, "lowest_mixture_of_other_formulas": [{"formula": "RbBBr4", "space_group": "Pnma", "share_of_atoms": 0.5, "formation_energy_eV_per_atom": -1.079, "structure_is_by_analogy": true}, {"formula": "BBr3", "space_group": "P6_3/m", "share_of_atoms": 0.333, "formation_energy_eV_per_atom": -0.555, "structure_is_from": "the Materials Project"}, {"formula": "AgBr", "space_group": "Fm-3m", "share_of_atoms": 0.167, "formation_energy_eV_per_atom": -0.436, "structure_is_from": "the Materials Project"}], "energy_above_that_mixture_meV_per_atom": 7}, "structure": {"cell": {"a": 6.373, "c": 27.741}, "sites": [["Rb", "3a", 0, 0, 0], ["Ag", "3b", 0, 0, 0.5], ["B", "6c", 0, 0, 0.2518], ["Br", "6c", 0, 0, 0.3244], ["Br", "18f", 0.0181, 0.3103, 0.772]], "relaxed_in": "r²SCAN+rVV10", "before_relaxation": {"source": "a calculated one from the Alexandria database", "space_group": "R-3", "cell": {"a": 6.537, "c": 29.676}, "sites": [["Rb", "3a", 0, 0, 0], ["Ag", "3b", 0, 0, 0.5], ["B", "6c", 0, 0, 0.2482], ["Br", "6c", 0, 0, 0.3166], ["Br", "18f", 0.0111, 0.3014, 0.7737]]}}, "notes_on_the_results": {"notes": ["DFT reaches this structure both by itself and after a learned potential has taken the relaxation's first steps. No distortion of lower symmetry was looked for, except any that an order of spins or orbitals brings, so the crystal may be unstable against one.", "Through its 6 Br, Ag shares corners with 6 B. Through its 4 Br, B shares corners with 3 Ag. That count leaves out Rb.", "The formation energy is relative to bcc Rb, fcc Ag, α-rhombohedral B and solid Br₂.", "No moments survive from a start with parallel spins.", "The band gap is indirect, from the zone-boundary point k = (0.5, 0, 0.5) to Γ. The least direct gap lies at Γ. Here k is in the reciprocal axes of the conventional cell."], "on_the_method": {"known_error": "On compounds with a large volume per atom in our tests, it missed measured formation enthalpies by 0.06 eV per atom and volumes by 1.7% on average. Its competing phases and elements may have used any of our builds. Put on one zero, their energies agreed within 0.13 meV per atom in nine of ten, but about one magnetic run in fifty ended in another state."}}, "run_times": {"relaxation_and_ground_state": ["The learned potential PET-MAD, first guess at the structure, which DFT may not use (12 atoms): 12 s on 4 vCPUs (AMD EPYC).", "r²SCAN+rVV10 single point, 2 runs (12 atoms, 32 k-points, spin-polarised): 20 s each on 4 vCPUs (Intel Xeon).", "r²SCAN+rVV10 single point (12 atoms, 196 k-points): 4 s on 16 vCPUs (AMD EPYC).", "r²SCAN+rVV10 relaxation, 2 runs (12 atoms): 8 s (32 k-points, 6 steps) and 10 s (25 k-points, 7 steps) on 16 vCPUs (Intel Xeon).", "r²SCAN+rVV10 relaxation (12 atoms, 25 k-points, 2 steps): 9 s on 4 vCPUs (Intel Xeon).", "r²SCAN+rVV10 single point with band energies (12 atoms, 32 k-points, bands at 51 k-points): 10 s on 16 vCPUs (Intel Xeon).", "r²SCAN+rVV10 single point with band energies (12 atoms, 32 k-points, bands at 25 k-points): 17 s on 4 vCPUs (Intel Xeon).", "Together these used 14 vCPU-minutes."]}}